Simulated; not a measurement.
{"formula": "BaSr2BiN", "space_group": "P4/mmm", "property": "Bader charges", "method": {"name": "r²SCAN+rVV10, with Bader's analysis of the density", "program": "our DFT code", "known_error": "In our tests on over 100 crystals, our DFT code's and VASP's mean charges of an element differed by 0.01 e in the median, and by about 0.3 e at most, in perchlorates, where our DFT code's match a calculation with all the electrons."}, "notes": ["A Bader charge is not an oxidation state: in a salt it's usually smaller, and in an alloy it also counts how the atoms share the space.", "Our own script averages the atoms' charges, and gives any maximum of the density on a bond between two like atoms of a non-metal or metalloid to those atoms.", "Electrons between the atoms, as in an electride, count as an atom's unless the density has a maximum there.", "The values leave out spin–orbit coupling."], "caution": "The crystal's structure or ground state is in some doubt; see the notes after the results.", "values": {"mean_charges_e": {"Ba": 1.21, "Sr": 1.37, "Bi": -1.96, "N": -1.99}, "mean_basin_volumes_Å3": {"Ba": 27.8, "Sr": 21.2, "Bi": 58.9, "N": 21.0}}, "structure": {"cell": {"a": 5.247, "c": 5.453}, "sites": [["Ba", "1a", 0, 0, 0], ["Sr", "2e", 0, 0.5, 0.5], ["Bi", "1c", 0.5, 0.5, 0], ["N", "1b", 0, 0, 0.5]], "relaxed_in": "r²SCAN+rVV10", "starting_structure": "a calculated one from the Alexandria database"}, "ground_state": {"method": "r²SCAN+rVV10", "program": "our DFT code", "energy_above_hull_meV_per_atom": 45, "magnetic_order": "none"}, "notes_on_the_results": {"notes": ["The remaining notes are on the crystal's structure and ground state.", "The ground state's bands, in r²SCAN+rVV10, touch or overlap only slightly, and that functional can close a real gap."]}, "run_times": {"this_property": ["Our DFT code, r²SCAN+rVV10 single point with Bader charges (5 atoms, 588 k-points): 12 s on 4 vCPUs (AMD EPYC)."]}}